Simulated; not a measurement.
{"material": "WSi₂ on InAs(110)", "family": "semiconductors under one contact", "design": {"semiconductor": "InAs", "face": "(110)", "contact": "WSi2"}, "name": "WSi₂ on InAs(110)", "semiconductor": "InAs", "semiconductor_face": "(110)", "contact": "WSi2", "contact_structure": "MoSi₂ type", "contact_space_group": "I4/mmm", "spin": "none, so any magnetic order is left out", "terminating_element": null, "segregated_element": null, "method": "Periodic cells of alternating semiconductor and contact, each with two interfaces and its own orientation of the contact, which takes the strain. The learned potential PET-MAD chose each cell's endings and arrangement. Our DFT code then relaxed all but the semiconductor's middle in r²SCAN (PAW, 480 eV). A barrier joins r²SCAN's Fermi level to the bulk's HSE06 band edges through the electrostatic potential in that middle, with spin–orbit coupling in the valence edge. It and the interface energy are means of the cell's two interfaces. The interface energy is against the bulk semiconductor and the strained contact, whose strain energy is the learned potential's, at the chemical potentials given, and against the pure element for any added atoms. A relaxation has settled once its forces are under 0.12 eV/Å and the next step promises under 0.03 eV, or once they are under 0.35 eV/Å and two steps have gained under 0.03 eV.", "check_against_measurements": {"summary": "The calculated electron barriers were compared with 84 published values, for cleanly laid metals and a few silicides on 16 semiconductors, and their difference between two semiconductors under one contact was 0.42 eV off (root mean square), or 0.38 eV without two partly finished cases. Diamond, SiC, GaN and ZnO were then set aside, as their barriers had been 0.6 to 1.2 eV off in separate checks of changing the contact, and on the other eleven it was 0.30 eV off, against 0.58 eV for predicting none, with barriers that were 0.16 eV too low on average, and nearly 0.4 eV on ZnS, ZnTe and CdTe. The difference between two contacts on one III–V crystal was worse than predicting none, and so was that between two nitrides or other such compounds on Si or Ge. On Ge, counting a later comparison, six of the seven contacts that were calculated under 0.35 eV measure 0.49 to 0.60. The ordered alloys, InAs, GaSb, AlSb, AlP, BP, BAs, BeTe, CdSe, the polar faces of CdS, compound contacts on any of these but Si and Ge, hole barriers, interface energies and the effect of changing the face are unchecked.", "properties": {"electron barrier": {"bar": "missed, with an error in a change of 0.42 eV, against a bar of 0.40 and 1.50 for predicting no change, once two partly finished cases are counted", "least_change_taken_as_resolved": "0.45 eV"}}, "failed": {"a barrier's change between two contacts on one III–V crystal": "an error in a change of 0.22 eV, against a bar of 0.40 and 0.17 for predicting no change", "a barrier's change between two nitrides or other such compounds on Si or Ge": "an error in a change of 0.36 eV, against a bar of 0.40 and 0.26 for predicting no change"}}, "notes": ["arsenic's chemical potential is against its layers as r²SCAN relaxed them, which lie much further apart than in grey arsenic", "every interface is clean and at 0 K; the search lets the outer 3 to 4 Å of each crystal mix, which for a reactive metal can take up most or all of the contact, as that may be only 11 Å thick", "the search is short and can miss the lowest arrangement, and the barriers have no image lowering or band bending", "the k-mesh is shifted to leave out the zone's centre, so states at a band's very edge aren't sampled; a negative barrier means that the Fermi level lies in the band, and its size is rough", "VASP supplied the band edges' small steps from the k-mesh to the true extrema, and the spin–orbit shift"], "caution": "Some of these results are doubtful; see the notes after them.", "electron_barrier_eV": -0.64, "hole_barrier_eV": 0.89, "hse06_band_gap_eV": 0.25, "interface_energy_J_per_m2": 1.98, "values_are": "means over the cells", "cells_without_a_result": 0, "barrier_standard_error_eV": 0.12, "barrier_standard_error_is": "from these cells' scatter", "chemical_potentials_against_the_elements_eV": {"In": -0.39, "As": -0.39, "W": -0.47, "Si": -0.23}, "cells": [{"contact_face": "(001)", "contact_strains_percent": [0.9, -4.9], "area_angstrom2": 79.1, "formula": "As40In39Si63W32", "electron_barrier_eV": -0.34, "hole_barrier_eV": 0.59, "interface_energy_J_per_m2": 2.21, "k_mesh": [4, 2, 1], "largest_force_eV_per_angstrom": 0.089, "relaxation_settled": true, "thickest_mixed_layer_angstrom": 0.0, "contact_atoms": 95, "contact_atoms_over_3.6_angstrom_from_the_semiconductors": 75, "structure_from_the_learned_potential": {"lattice_angstrom": [[0.0, 6.108, 0.0], [-12.957, 0.0, 0.0], [1.586, 1.439, 45.053]], "species": ["Si", "Si", "Si", "Si", "Si", "Si", "Si", "Si", "W", "W", "W", "W", "W", "W", "W", "W", "Si", "Si", "Si", "Si", "Si", "Si", "Si", "As", "As", "As", "As", "In", "In", "In", "In", "As", "In", "In", "As", "As", "As", "As", "As", "In", "In", "In", "In", "As", "In", "As", "In", "As", "In", "As", "In", "As", "In", "As", "In", "As", "In", "As", "In", "As", "In", "As", "In", "As", "In", "As", "In", "As", "In", "As", "In", "As", "In", "As", "In", "As", "In", "As", "As", "As", "In", "As", "In", "In", "In", "In", "In", "As", "As", "As", "As", "As", "In", "In", "As", "In", "In", "In", "As", "In", "As", "As", "Si", "Si", "Si", "Si", "Si", "Si", "Si", "Si", "W", "W", "W", "W", "W", "W", "W", "W", "Si", "Si", "Si", "Si", "Si", "Si", "Si", "Si", "Si", "Si", "Si", "Si", "Si", "Si", "Si", "Si", "W", "W", "W", "W", "W", "W", "W", "W", "Si", "Si", "Si", "Si", "Si", "Si", "Si", "Si", "Si", "Si", "Si", "Si", "Si", "Si", "Si", "Si", "W", "W", "W", "W", "W", "W", "W", "W", "Si", "Si", "Si", "Si", "Si", "Si", "Si", "Si"], "cartesian_positions_angstrom": [[0.008, 2.103, -16.887], [0.008, 5.155, -16.881], [-9.706, 2.099, -16.86], [-3.236, 2.1, -16.858], [-9.699, 5.143, -16.855], [-3.242, 5.142, -16.853], [-6.471, 2.087, -16.843], [-6.471, 5.132, -16.828], [-1.609, 0.576, -15.633], [-11.336, 0.576, -15.635], [-1.609, 3.638, -15.617], [-11.331, 3.638, -15.619], [-8.112, 0.564, -15.598], [-4.835, 0.564, -15.595], [-4.847, 3.598, -15.562], [-8.1, 3.597, -15.564], [-6.472, 5.151, -14.278], [0.012, 5.156, -14.269], [-3.23, 5.12, -14.214], [-9.703, 5.122, -14.213], [-6.47, 2.054, -14.202], [-3.123, 2.105, -14.206], [-9.814, 2.098, -14.205], [0.014, 2.179, -14.158], [-6.47, 1.318, -11.894], [-10.616, 1.595, -11.894], [-2.321, 1.598, -11.894], [0.007, 0.078, -11.858], [-4.227, 5.915, -11.824], [-8.71, 5.912, -11.818], [-6.471, 2.947, -9.763], [0.006, 4.632, -9.721], [-2.171, 3.113, -9.722], [-10.775, 3.113, -9.723], [-4.367, 4.522, -9.637], [-8.576, 4.519, -9.631], [-2.147, 1.54, -7.586], [-10.803, 1.54, -7.588], [-6.474, 1.515, -7.554], [0.003, 6.12, -7.534], [-4.313, 0.02, -7.528], [-8.638, 0.022, -7.526], [-10.797, 3.054, -5.399], [0.0, 4.581, -5.399], [-6.478, 3.054, -5.399], [-8.638, 4.581, -5.399], [-2.16, 3.054, -5.399], [-4.319, 4.581, -5.399], [-8.638, 0.0, -3.239], [-10.797, 1.527, -3.239], [-4.319, 0.0, -3.239], [-6.478, 1.527, -3.239], [0.0, 0.0, -3.239], [-2.16, 1.527, -3.239], [-6.478, 3.054, -1.08], [-8.638, 4.581, -1.08], [-2.16, 3.054, -1.08], [-4.319, 4.581, -1.08], [-10.797, 3.054, -1.08], [0.0, 4.581, -1.08], [-4.319, 0.0, 1.08], [-6.478, 1.527, 1.08], [0.0, 0.0, 1.08], [-2.16, 1.527, 1.08], [-8.638, 0.0, 1.08], [-10.797, 1.527, 1.08], [-2.16, 3.054, 3.239], [-4.319, 4.581, 3.239], [-10.797, 3.054, 3.239], [0.0, 4.581, 3.239], [-6.478, 3.054, 3.239], [-8.638, 4.581, 3.239], [0.0, 0.0, 5.399], [-2.16, 1.527, 5.399], [-8.638, 0.0, 5.399], [-10.797, 1.527, 5.399], [-4.319, 0.0, 5.399], [-6.478, 1.527, 5.399], [-4.314, 4.572, 7.547], [-8.654, 4.571, 7.546], [-6.485, 3.067, 7.545], [-0.006, 4.572, 7.557], [-2.162, 3.042, 7.559], [-10.809, 3.042, 7.559], [-8.648, 0.017, 9.671], [-4.331, 0.017, 9.674], [-0.012, 6.109, 9.694], [-6.489, 1.518, 9.697], [-2.159, 1.532, 9.747], [-10.819, 1.531, 9.747], [-8.599, 4.513, 11.776], [-4.39, 4.516, 11.781], [-2.187, 3.126, 11.866], [-10.804, 3.123, 11.866], [-0.015, 4.651, 11.903], [-6.495, 2.936, 11.916], [-8.769, 5.897, 13.964], [-4.224, 5.9, 13.97], [-6.496, 1.275, 14.023], [-0.018, 0.11, 14.043], [-2.315, 1.62, 14.058], [-10.676, 1.616, 14.058], [-9.729, 5.04, 16.334], [-6.504, 1.972, 16.332], [-3.271, 5.039, 16.337], [-3.154, 2.027, 16.34], [-9.853, 2.026, 16.341], [-0.026, 5.05, 16.376], [-6.505, 5.063, 16.403], [-0.029, 2.025, 16.475], [-8.13, 3.513, 17.692], [-4.879, 3.513, 17.694], [-4.869, 0.479, 17.726], [-8.14, 0.479, 17.727], [-11.368, 3.552, 17.744], [-1.642, 3.552, 17.748], [-11.364, 0.479, 17.767], [-1.648, 0.479, 17.769], [-6.503, 5.048, 18.955], [-6.503, 2.001, 18.969], [-9.737, 5.051, 18.976], [-3.272, 5.052, 18.978], [-9.738, 2.012, 18.984], [-3.27, 2.011, 18.986], [-0.026, 5.065, 19.011], [-0.025, 2.014, 19.013], [-1.652, 3.537, 20.316], [-11.358, 3.537, 20.314], [-8.121, 3.532, 20.288], [-4.887, 3.531, 20.29], [-1.654, 0.48, 20.315], [-11.355, 0.48, 20.313], [-8.121, 0.475, 20.291], [-4.887, 0.475, 20.292], [-3.273, 2.009, 21.627], [-0.029, 2.011, 21.633], [-9.739, 2.009, 21.622], [-6.505, 2.006, 21.615], [-3.275, 5.061, 21.63], [-0.029, 5.064, 21.636], [-9.738, 5.061, 21.626], [-6.505, 5.059, 21.616], [-1.65, 3.534, 22.922], [-11.36, 3.535, 22.919], [-8.118, 3.533, 22.912], [-4.888, 3.532, 22.916], [-1.651, 0.481, 22.922], [-11.36, 0.481, 22.918], [-8.118, 0.48, 22.913], [-4.888, 0.479, 22.916], [-3.271, 2.006, 24.266], [-0.029, 2.008, 24.26], [-9.739, 2.007, 24.256], [-6.501, 2.005, 24.262], [-3.271, 5.06, 24.265], [-0.029, 5.062, 24.259], [-9.738, 5.062, 24.255], [-6.502, 5.059, 24.262], [-4.888, 0.477, 25.566], [-1.655, 0.48, 25.557], [-11.364, 0.484, 25.547], [-8.119, 0.48, 25.552], [-4.888, 3.532, 25.567], [-1.654, 3.536, 25.56], [-11.364, 3.538, 25.544], [-8.12, 3.535, 25.555], [-3.268, 2.003, 26.886], [-0.031, 2.01, 26.867], [-9.738, 2.01, 26.865], [-6.503, 2.002, 26.884], [-3.269, 5.058, 26.888], [-0.029, 5.064, 26.864], [-9.74, 5.064, 26.862], [-6.503, 5.057, 26.886]]}, "structure_relaxed_in_r2scan": {"lattice_angstrom": [[0.0, 6.108, 0.0], [-12.957, 0.0, 0.0], [1.584, 1.463, 45.068]], "species": ["Si", "Si", "Si", "Si", "Si", "Si", "Si", "Si", "W", "W", "W", "W", "W", "W", "W", "W", "Si", "Si", "Si", "Si", "Si", "Si", "Si", "As", "As", "As", "As", "In", "In", "In", "In", "As", "In", "In", "As", "As", "As", "As", "As", "In", "In", "In", "In", "As", "In", "As", "In", "As", "In", "As", "In", "As", "In", "As", "In", "As", "In", "As", "In", "As", "In", "As", "In", "As", "In", "As", "In", "As", "In", "As", "In", "As", "In", "As", "In", "As", "In", "As", "As", "As", "In", "As", "In", "In", "In", "In", "In", "As", "As", "As", "As", "As", "In", "In", "As", "In", "In", "In", "As", "In", "As", "As", "Si", "Si", "Si", "Si", "Si", "Si", "Si", "Si", "W", "W", "W", "W", "W", "W", "W", "W", "Si", "Si", "Si", "Si", "Si", "Si", "Si", "Si", "Si", "Si", "Si", "Si", "Si", "Si", "Si", "Si", "W", "W", "W", "W", "W", "W", "W", "W", "Si", "Si", "Si", "Si", "Si", "Si", "Si", "Si", "Si", "Si", "Si", "Si", "Si", "Si", "Si", "Si", "W", "W", "W", "W", "W", "W", "W", "W", "Si", "Si", "Si", "Si", "Si", "Si", "Si", "Si"], "cartesian_positions_angstrom": [[0.007, 2.087, -16.875], [0.006, 5.132, -16.891], [-9.72, 2.068, -16.868], [-3.225, 2.068, -16.867], [-9.702, 5.138, -16.849], [-3.242, 5.138, -16.848], [-6.472, 2.06, -16.86], [-6.473, 5.112, -16.819], [-1.601, 0.554, -15.637], [-11.342, 0.553, -15.639], [-1.608, 3.627, -15.611], [-11.337, 3.626, -15.612], [-8.102, 0.558, -15.575], [-4.844, 0.558, -15.577], [-4.824, 3.554, -15.568], [-8.121, 3.554, -15.569], [-6.471, 5.048, -14.286], [0.007, 5.124, -14.263], [-3.26, 5.099, -14.22], [-9.688, 5.099, -14.22], [-6.471, 2.067, -14.218], [-3.066, 2.088, -14.21], [-9.883, 2.087, -14.21], [0.006, 2.222, -14.097], [-6.476, 1.326, -11.909], [-10.657, 1.616, -11.886], [-2.295, 1.616, -11.888], [0.003, 0.033, -11.868], [-4.209, 5.891, -11.868], [-8.743, 5.893, -11.865], [-6.476, 2.972, -9.809], [0.002, 4.628, -9.7], [-2.183, 3.127, -9.72], [-10.77, 3.127, -9.719], [-4.373, 4.552, -9.641], [-8.58, 4.552, -9.641], [-2.152, 1.546, -7.583], [-10.802, 1.546, -7.583], [-6.477, 1.546, -7.57], [0.001, 6.127, -7.536], [-4.325, 0.034, -7.53], [-8.629, 0.035, -7.53], [-10.797, 3.054, -5.399], [0.0, 4.581, -5.399], [-6.478, 3.054, -5.399], [-8.638, 4.581, -5.399], [-2.16, 3.054, -5.399], [-4.319, 4.581, -5.399], [-8.638, 0.0, -3.239], [-10.797, 1.527, -3.239], [-4.319, 0.0, -3.239], [-6.478, 1.527, -3.239], [0.0, 0.0, -3.239], [-2.16, 1.527, -3.239], [-6.478, 3.054, -1.08], [-8.638, 4.581, -1.08], [-2.16, 3.054, -1.08], [-4.319, 4.581, -1.08], [-10.797, 3.054, -1.08], [0.0, 4.581, -1.08], [-4.319, 0.0, 1.08], [-6.478, 1.527, 1.08], [0.0, 0.0, 1.08], [-2.16, 1.527, 1.08], [-8.638, 0.0, 1.08], [-10.797, 1.527, 1.08], [-2.16, 3.054, 3.239], [-4.319, 4.581, 3.239], [-10.797, 3.054, 3.239], [0.0, 4.581, 3.239], [-6.478, 3.054, 3.239], [-8.638, 4.581, 3.239], [0.0, 0.0, 5.399], [-2.16, 1.527, 5.399], [-8.638, 0.0, 5.399], [-10.797, 1.527, 5.399], [-4.319, 0.0, 5.399], [-6.478, 1.527, 5.399], [-4.318, 4.577, 7.545], [-8.646, 4.577, 7.546], [-6.482, 3.06, 7.561], [-0.004, 4.568, 7.54], [-2.164, 3.045, 7.566], [-10.8, 3.045, 7.566], [-8.634, 0.025, 9.678], [-4.335, 0.025, 9.676], [-0.006, 6.106, 9.678], [-6.484, 1.541, 9.725], [-2.158, 1.526, 9.735], [-10.811, 1.527, 9.735], [-8.6, 4.536, 11.782], [-4.373, 4.534, 11.78], [-2.186, 3.101, 11.871], [-10.786, 3.103, 11.869], [-0.008, 4.609, 11.84], [-6.488, 2.978, 11.962], [-8.758, 5.871, 14.011], [-4.212, 5.877, 14.003], [-6.488, 1.319, 14.038], [-0.007, -0.0, 14.025], [-2.255, 1.609, 14.063], [-10.714, 1.601, 14.054], [-9.684, 5.028, 16.352], [-6.505, 2.006, 16.364], [-3.33, 5.032, 16.355], [-3.093, 2.03, 16.363], [-9.915, 2.033, 16.36], [-0.033, 5.022, 16.384], [-6.509, 4.967, 16.373], [-0.039, 2.097, 16.456], [-8.156, 3.485, 17.71], [-4.857, 3.486, 17.711], [-4.877, 0.493, 17.716], [-8.14, 0.493, 17.714], [-11.359, 3.576, 17.751], [-1.66, 3.577, 17.754], [-11.372, 0.483, 17.758], [-1.649, 0.48, 17.77], [-6.507, 5.047, 18.94], [-6.508, 1.993, 18.998], [-9.738, 5.07, 18.986], [-3.281, 5.069, 18.992], [-9.751, 1.998, 19.003], [-3.267, 1.998, 19.007], [-0.03, 5.072, 19.025], [-0.031, 2.026, 19.004], [-1.656, 3.541, 20.338], [-11.362, 3.542, 20.334], [-8.126, 3.534, 20.312], [-4.89, 3.534, 20.314], [-1.655, 0.484, 20.336], [-11.364, 0.485, 20.332], [-8.122, 0.475, 20.311], [-4.893, 0.475, 20.314], [-3.275, 2.009, 21.636], [-0.031, 2.014, 21.646], [-9.744, 2.011, 21.628], [-6.506, 2.006, 21.618], [-3.278, 5.061, 21.64], [-0.031, 5.065, 21.636], [-9.739, 5.062, 21.634], [-6.507, 5.057, 21.632], [-1.654, 3.537, 22.932], [-11.364, 3.538, 22.929], [-8.123, 3.533, 22.923], [-4.893, 3.533, 22.929], [-1.657, 0.482, 22.933], [-11.364, 0.483, 22.926], [-8.119, 0.482, 22.924], [-4.894, 0.481, 22.93], [-3.275, 2.008, 24.279], [-0.034, 2.01, 24.269], [-9.743, 2.008, 24.268], [-6.504, 2.008, 24.276], [-3.276, 5.062, 24.278], [-0.034, 5.064, 24.271], [-9.74, 5.064, 24.267], [-6.505, 5.061, 24.273], [-4.891, 0.477, 25.579], [-1.655, 0.481, 25.57], [-11.367, 0.484, 25.564], [-8.121, 0.48, 25.567], [-4.891, 3.534, 25.588], [-1.654, 3.537, 25.575], [-11.366, 3.54, 25.557], [-8.123, 3.536, 25.571], [-3.272, 2.005, 26.889], [-0.032, 2.011, 26.866], [-9.746, 2.011, 26.865], [-6.506, 2.005, 26.888], [-3.27, 5.06, 26.888], [-0.032, 5.068, 26.865], [-9.743, 5.068, 26.863], [-6.51, 5.06, 26.888]]}}, {"contact_face": "(101)", "contact_strains_percent": [1.8, -4.3], "area_angstrom2": 105.5, "formula": "As52In52Si80W40", "electron_barrier_eV": -0.85, "hole_barrier_eV": 1.1, "interface_energy_J_per_m2": 1.78, "rough_electron_barriers_at_the_semiconductors_upper_and_lower_faces_from_the_field_in_its_middle_eV": [-0.96, -0.75], "k_mesh": [4, 2, 1], "largest_force_eV_per_angstrom": 0.082, "relaxation_settled": true, "thickest_mixed_layer_angstrom": 0.0, "contact_atoms": 120, "contact_atoms_over_3.6_angstrom_from_the_semiconductors": 88, "structure_from_the_learned_potential": {"lattice_angstrom": [[8.638, 0.0, 0.0], [0.0, 12.216, 0.0], [4.078, -1.371, 43.238]], "species": ["Si", "Si", "Si", "Si", "Si", "Si", "Si", "Si", "Si", "Si", "Si", "Si", "Si", "Si", "Si", "Si", "W", "W", "W", "W", "W", "W", "W", "W", "Si", "Si", "Si", "Si", "Si", "Si", "Si", "Si", "As", "As", "As", "As", "In", "In", "In", "In", "As", "As", "In", "In", "In", "In", "As", "As", "In", "In", "As", "As", "As", "As", "In", "In", "As", "As", "In", "In", "As", "As", "In", "In", "In", "As", "In", "As", "In", "As", "In", "As", "In", "As", "In", "As", "In", "As", "In", "As", "In", "As", "In", "As", "In", "As", "In", "As", "In", "As", "In", "As", "In", "As", "In", "As", "In", "As", "In", "As", "In", "As", "In", "As", "In", "As", "In", "As", "In", "As", "In", "As", "In", "In", "As", "As", "In", "In", "As", "As", "In", "In", "As", "As", "As", "As", "In", "In", "In", "In", "In", "In", "As", "As", "As", "As", "Si", "Si", "Si", "Si", "Si", "Si", "Si", "Si", "W", "W", "W", "W", "W", "W", "W", "W", "Si", "Si", "Si", "Si", "Si", "Si", "Si", "Si", "Si", "Si", "Si", "Si", "Si", "Si", "Si", "Si", "W", "W", "W", "W", "W", "W", "W", "W", "Si", "Si", "Si", "Si", "Si", "Si", "Si", "Si", "Si", "Si", "Si", "Si", "Si", "Si", "Si", "Si", "W", "W", "W", "W", "W", "W", "W", "W", "Si", "Si", "Si", "Si", "Si", "Si", "Si", "Si", "Si", "Si", "Si", "Si", "Si", "Si", "Si", "Si", "W", "W", "W", "W", "W", "W", "W", "W"], "cartesian_positions_angstrom": [[2.261, 12.191, -18.667], [6.58, 12.191, -18.667], [7.655, 9.13, -18.671], [3.336, 9.13, -18.671], [0.097, 6.074, -18.66], [4.416, 6.074, -18.66], [1.165, 3.038, -18.646], [5.484, 3.038, -18.646], [2.246, 6.958, -17.71], [6.565, 6.958, -17.71], [0.106, 0.79, -17.678], [4.425, 0.79, -17.678], [5.501, 10.031, -17.674], [1.182, 10.031, -17.674], [7.63, 3.946, -17.671], [3.311, 3.946, -17.671], [0.094, 7.823, -16.753], [4.413, 7.823, -16.753], [2.259, 1.73, -16.74], [6.578, 1.73, -16.74], [7.665, 10.877, -16.738], [3.346, 10.877, -16.738], [5.478, 4.804, -16.723], [1.16, 4.804, -16.723], [4.453, 2.599, -15.934], [0.134, 2.599, -15.934], [2.304, 8.736, -15.899], [6.623, 8.736, -15.899], [3.338, 5.755, -15.762], [7.657, 5.755, -15.762], [5.637, 11.83, -15.73], [1.318, 11.83, -15.73], [8.441, 11.067, -14.162], [4.122, 11.067, -14.162], [4.516, 4.471, -14.05], [0.197, 4.471, -14.05], [2.366, 2.681, -14.046], [6.685, 2.681, -14.046], [0.352, 8.489, -13.953], [4.67, 8.489, -13.953], [2.309, 7.71, -12.081], [6.628, 7.71, -12.081], [4.497, 6.042, -11.823], [0.178, 6.042, -11.823], [8.508, 0.075, -11.8], [4.19, 0.075, -11.8], [6.369, 1.558, -11.719], [2.05, 1.558, -11.719], [2.178, 9.116, -9.802], [6.497, 9.116, -9.802], [4.333, 10.636, -9.769], [8.652, 10.636, -9.769], [8.633, 4.596, -9.65], [4.314, 4.596, -9.65], [6.467, 3.096, -9.592], [2.148, 3.096, -9.592], [2.154, 7.664, -7.594], [6.473, 7.664, -7.594], [4.332, 12.169, -7.571], [0.013, 12.169, -7.571], [2.173, 1.484, -7.538], [6.492, 1.484, -7.538], [4.313, 6.163, -7.499], [8.632, 6.163, -7.499], [2.16, 3.054, -5.399], [0.0, 10.689, -5.399], [2.16, 9.162, -5.399], [0.0, 4.581, -5.399], [6.478, 3.054, -5.399], [4.319, 10.689, -5.399], [6.478, 9.162, -5.399], [4.319, 4.581, -5.399], [4.319, 6.108, -3.239], [2.16, 1.527, -3.239], [4.319, 12.216, -3.239], [2.16, 7.635, -3.239], [0.0, 6.108, -3.239], [6.478, 1.527, -3.239], [0.0, 12.216, -3.239], [6.478, 7.635, -3.239], [6.478, 9.162, -1.08], [4.319, 4.581, -1.08], [6.478, 3.054, -1.08], [4.319, 10.689, -1.08], [2.16, 9.162, -1.08], [0.0, 4.581, -1.08], [2.16, 3.054, -1.08], [0.0, 10.689, -1.08], [0.0, 0.0, 1.08], [6.478, 7.635, 1.08], [0.0, 6.108, 1.08], [6.478, 1.527, 1.08], [4.319, 0.0, 1.08], [2.16, 7.635, 1.08], [4.319, 6.108, 1.08], [2.16, 1.527, 1.08], [2.16, 3.054, 3.239], [0.0, 10.689, 3.239], [2.16, 9.162, 3.239], [0.0, 4.581, 3.239], [6.478, 3.054, 3.239], [4.319, 10.689, 3.239], [6.478, 9.162, 3.239], [4.319, 4.581, 3.239], [4.319, 6.108, 5.399], [2.16, 1.527, 5.399], [4.319, 0.0, 5.399], [2.16, 7.635, 5.399], [0.0, 6.108, 5.399], [6.478, 1.527, 5.399], [0.0, 0.0, 5.399], [6.478, 7.635, 5.399], [2.138, 3.148, 7.465], [6.457, 3.148, 7.465], [0.013, 10.603, 7.541], [4.332, 10.603, 7.541], [2.183, 9.1, 7.563], [6.502, 9.1, 7.563], [4.307, 4.636, 7.62], [8.626, 4.636, 7.62], [8.56, 0.035, 9.544], [4.241, 0.035, 9.544], [2.086, 1.511, 9.536], [6.405, 1.511, 9.536], [6.48, 7.675, 9.804], [2.161, 7.675, 9.804], [4.3, 6.105, 9.818], [8.619, 6.105, 9.818], [5.977, 2.4, 11.915], [1.658, 2.4, 11.915], [3.364, 8.679, 11.96], [7.683, 8.679, 11.96], [8.295, 11.306, 12.056], [3.976, 11.306, 12.056], [4.535, 4.639, 12.053], [0.216, 4.639, 12.053], [4.106, 1.096, 13.687], [8.424, 1.096, 13.687], [5.271, 10.281, 13.721], [0.952, 10.281, 13.721], [2.987, 4.191, 13.729], [7.306, 4.191, 13.729], [1.922, 7.252, 13.793], [6.241, 7.252, 13.793], [5.234, 5.125, 14.64], [0.916, 5.125, 14.64], [6.327, 2.028, 14.652], [2.008, 2.028, 14.652], [8.462, 8.182, 14.669], [4.143, 8.182, 14.669], [3.084, 11.19, 14.682], [7.402, 11.19, 14.682], [0.93, 12.077, 15.578], [5.248, 12.077, 15.578], [4.164, 2.923, 15.579], [8.482, 2.923, 15.579], [3.077, 5.985, 15.588], [7.396, 5.985, 15.588], [6.316, 9.021, 15.65], [1.997, 9.021, 15.65], [7.407, 0.722, 16.57], [3.088, 0.722, 16.57], [2.001, 3.784, 16.562], [6.32, 3.784, 16.562], [4.16, 9.911, 16.593], [8.478, 9.911, 16.593], [0.917, 6.848, 16.59], [5.236, 6.848, 16.59], [4.164, 4.671, 17.591], [8.483, 4.671, 17.591], [7.398, 7.728, 17.626], [3.079, 7.728, 17.626], [6.32, 10.779, 17.629], [2.001, 10.779, 17.63], [5.245, 1.615, 17.609], [0.926, 1.615, 17.609], [6.327, 5.555, 18.585], [2.008, 5.555, 18.585], [0.923, 8.616, 18.602], [5.242, 8.616, 18.602], [8.484, 11.67, 18.595], [4.165, 11.67, 18.595], [7.407, 2.501, 18.579], [3.088, 2.501, 18.579], [8.485, 6.414, 19.576], [4.166, 6.414, 19.576], [3.083, 9.478, 19.585], [7.402, 9.478, 19.585], [2.005, 0.314, 19.578], [6.324, 0.314, 19.578], [0.927, 3.361, 19.565], [5.246, 3.361, 19.565], [3.087, 4.248, 20.568], [7.406, 4.248, 20.568], [6.326, 7.302, 20.576], [2.007, 7.302, 20.576], [5.244, 10.362, 20.588], [0.925, 10.362, 20.588], [4.165, 1.199, 20.579], [8.484, 1.199, 20.579], [5.25, 5.131, 21.57], [0.931, 5.131, 21.57], [8.488, 8.188, 21.574], [4.169, 8.188, 21.574], [7.406, 11.249, 21.586], [3.087, 11.249, 21.586], [6.328, 2.081, 21.578], [2.009, 2.081, 21.578], [7.409, 5.991, 22.557], [3.09, 5.991, 22.557], [2.009, 9.046, 22.563], [6.328, 9.046, 22.563], [0.926, 12.111, 22.571], [5.245, 12.111, 22.571], [8.486, 2.942, 22.563], [4.167, 2.942, 22.563], [2.01, 3.829, 23.536], [6.329, 3.829, 23.536], [5.251, 6.88, 23.529], [0.932, 6.88, 23.529], [4.171, 9.934, 23.551], [8.49, 9.934, 23.551], [3.086, 0.78, 23.547], [7.405, 0.78, 23.547]]}, "structure_relaxed_in_r2scan": {"lattice_angstrom": [[8.638, 0.0, 0.0], [0.0, 12.216, 0.0], [4.083, -1.354, 43.256]], "species": ["Si", "Si", "Si", "Si", "Si", "Si", "Si", "Si", "Si", "Si", "Si", "Si", "Si", "Si", "Si", "Si", "W", "W", "W", "W", "W", "W", "W", "W", "Si", "Si", "Si", "Si", "Si", "Si", "Si", "Si", "As", "As", "As", "As", "In", "In", "In", "In", "As", "As", "In", "In", "In", "In", "As", "As", "In", "In", "As", "As", "As", "As", "In", "In", "As", "As", "In", "In", "As", "As", "In", "In", "In", "As", "In", "As", "In", "As", "In", "As", "In", "As", "In", "As", "In", "As", "In", "As", "In", "As", "In", "As", "In", "As", "In", "As", "In", "As", "In", "As", "In", "As", "In", "As", "In", "As", "In", "As", "In", "As", "In", "As", "In", "As", "In", "As", "In", "As", "In", "As", "In", "In", "As", "As", "In", "In", "As", "As", "In", "In", "As", "As", "As", "As", "In", "In", "In", "In", "In", "In", "As", "As", "As", "As", "Si", "Si", "Si", "Si", "Si", "Si", "Si", "Si", "W", "W", "W", "W", "W", "W", "W", "W", "Si", "Si", "Si", "Si", "Si", "Si", "Si", "Si", "Si", "Si", "Si", "Si", "Si", "Si", "Si", "Si", "W", "W", "W", "W", "W", "W", "W", "W", "Si", "Si", "Si", "Si", "Si", "Si", "Si", "Si", "Si", "Si", "Si", "Si", "Si", "Si", "Si", "Si", "W", "W", "W", "W", "W", "W", "W", "W", "Si", "Si", "Si", "Si", "Si", "Si", "Si", "Si", "Si", "Si", "Si", "Si", "Si", "Si", "Si", "Si", "W", "W", "W", "W", "W", "W", "W", "W"], "cartesian_positions_angstrom": [[2.255, 12.168, -18.676], [6.574, 12.168, -18.676], [7.646, 9.12, -18.676], [3.327, 9.12, -18.676], [0.091, 6.046, -18.668], [4.41, 6.046, -18.668], [1.161, 3.023, -18.656], [5.48, 3.023, -18.656], [2.246, 6.951, -17.74], [6.565, 6.951, -17.74], [0.104, 0.766, -17.694], [4.423, 0.766, -17.694], [5.488, 10.02, -17.688], [1.169, 10.02, -17.688], [7.627, 3.921, -17.688], [3.308, 3.921, -17.688], [0.109, 7.81, -16.781], [4.428, 7.81, -16.781], [2.27, 1.718, -16.75], [6.589, 1.718, -16.75], [7.667, 10.871, -16.742], [3.348, 10.871, -16.742], [5.482, 4.79, -16.713], [1.162, 4.79, -16.713], [4.465, 2.572, -15.958], [0.146, 2.572, -15.958], [2.32, 8.723, -15.917], [6.639, 8.723, -15.917], [3.341, 5.757, -15.801], [7.66, 5.757, -15.801], [5.636, 11.814, -15.749], [1.317, 11.814, -15.749], [8.469, 11.122, -14.146], [4.15, 11.122, -14.146], [4.526, 4.506, -14.055], [0.207, 4.506, -14.055], [2.397, 2.739, -14.087], [6.716, 2.739, -14.087], [0.371, 8.572, -13.983], [4.69, 8.572, -13.983], [2.265, 7.696, -12.092], [6.584, 7.696, -12.092], [4.458, 6.035, -11.802], [0.14, 6.035, -11.802], [8.556, 0.114, -11.812], [4.237, 0.114, -11.812], [6.41, 1.598, -11.748], [2.091, 1.598, -11.748], [2.173, 9.119, -9.843], [6.492, 9.119, -9.843], [4.33, 10.656, -9.771], [8.65, 10.656, -9.771], [8.6, 4.575, -9.611], [4.281, 4.575, -9.611], [6.44, 3.083, -9.597], [2.121, 3.083, -9.597], [2.154, 7.68, -7.59], [6.473, 7.68, -7.59], [4.326, 12.168, -7.589], [0.007, 12.168, -7.589], [2.164, 1.48, -7.52], [6.483, 1.48, -7.52], [4.313, 6.165, -7.516], [8.632, 6.165, -7.516], [2.16, 3.054, -5.399], [0.0, 10.689, -5.399], [2.16, 9.162, -5.399], [0.0, 4.581, -5.399], [6.478, 3.054, -5.399], [4.319, 10.689, -5.399], [6.478, 9.162, -5.399], [4.319, 4.581, -5.399], [4.319, 6.108, -3.239], [2.16, 1.527, -3.239], [4.319, 12.216, -3.239], [2.16, 7.635, -3.239], [0.0, 6.108, -3.239], [6.478, 1.527, -3.239], [0.0, 12.216, -3.239], [6.478, 7.635, -3.239], [6.478, 9.162, -1.08], [4.319, 4.581, -1.08], [6.478, 3.054, -1.08], [4.319, 10.689, -1.08], [2.16, 9.162, -1.08], [0.0, 4.581, -1.08], [2.16, 3.054, -1.08], [0.0, 10.689, -1.08], [0.0, 0.0, 1.08], [6.478, 7.635, 1.08], [0.0, 6.108, 1.08], [6.478, 1.527, 1.08], [4.319, 0.0, 1.08], [2.16, 7.635, 1.08], [4.319, 6.108, 1.08], [2.16, 1.527, 1.08], [2.16, 3.054, 3.239], [0.0, 10.689, 3.239], [2.16, 9.162, 3.239], [0.0, 4.581, 3.239], [6.478, 3.054, 3.239], [4.319, 10.689, 3.239], [6.478, 9.162, 3.239], [4.319, 4.581, 3.239], [4.319, 6.108, 5.399], [2.16, 1.527, 5.399], [4.319, 0.0, 5.399], [2.16, 7.635, 5.399], [0.0, 6.108, 5.399], [6.478, 1.527, 5.399], [0.0, 0.0, 5.399], [6.478, 7.635, 5.399], [2.122, 3.136, 7.488], [6.441, 3.136, 7.488], [0.017, 10.618, 7.526], [4.336, 10.618, 7.526], [2.185, 9.102, 7.592], [6.504, 9.102, 7.592], [4.287, 4.633, 7.592], [8.606, 4.633, 7.592], [8.621, 0.03, 9.568], [4.302, 0.03, 9.568], [2.141, 1.511, 9.548], [6.46, 1.511, 9.548], [6.401, 7.684, 9.815], [2.082, 7.684, 9.815], [4.22, 6.096, 9.814], [8.538, 6.096, 9.814], [6.032, 2.428, 11.926], [1.713, 2.428, 11.926], [3.375, 8.665, 11.949], [7.694, 8.665, 11.949], [8.319, 11.257, 12.045], [4.0, 11.257, 12.045], [4.473, 4.606, 11.998], [0.154, 4.606, 11.998], [4.1, 1.114, 13.734], [8.419, 1.114, 13.734], [5.264, 10.263, 13.75], [0.945, 10.263, 13.75], [2.982, 4.227, 13.744], [7.301, 4.227, 13.744], [1.921, 7.242, 13.794], [6.24, 7.242, 13.794], [5.222, 5.116, 14.636], [0.904, 5.116, 14.636], [6.319, 2.039, 14.645], [2.0, 2.039, 14.645], [8.458, 8.173, 14.684], [4.14, 8.173, 14.684], [3.092, 11.196, 14.672], [7.411, 11.196, 14.672], [0.94, 12.088, 15.586], [5.258, 12.088, 15.586], [4.163, 2.934, 15.586], [8.482, 2.934, 15.586], [3.084, 5.988, 15.606], [7.403, 5.989, 15.606], [6.326, 9.015, 15.659], [2.007, 9.015, 15.66], [7.417, 0.732, 16.571], [3.098, 0.732, 16.571], [2.008, 3.794, 16.564], [6.327, 3.794, 16.564], [4.169, 9.927, 16.585], [8.488, 9.927, 16.585], [0.93, 6.844, 16.588], [5.249, 6.844, 16.588], [4.176, 4.682, 17.59], [8.495, 4.682, 17.59], [7.41, 7.736, 17.615], [3.091, 7.736, 17.615], [6.328, 10.79, 17.616], [2.009, 10.79, 17.616], [5.255, 1.628, 17.599], [0.936, 1.628, 17.599], [6.341, 5.561, 18.592], [2.022, 5.561, 18.592], [0.934, 8.622, 18.606], [5.253, 8.622, 18.606], [8.493, 11.678, 18.601], [4.174, 11.678, 18.601], [7.417, 2.51, 18.587], [3.098, 2.51, 18.587], [8.492, 6.416, 19.575], [4.173, 6.416, 19.575], [3.088, 9.484, 19.578], [7.407, 9.484, 19.578], [2.009, 0.323, 19.573], [6.328, 0.323, 19.573], [0.932, 3.366, 19.567], [5.251, 3.366, 19.567], [3.093, 4.251, 20.576], [7.412, 4.251, 20.576], [6.331, 7.306, 20.577], [2.012, 7.306, 20.577], [5.247, 10.364, 20.586], [0.928, 10.364, 20.586], [4.17, 1.201, 20.582], [8.489, 1.201, 20.582], [5.252, 5.134, 21.585], [0.933, 5.134, 21.585], [8.489, 8.19, 21.584], [4.17, 8.19, 21.584], [7.407, 11.25, 21.593], [3.088, 11.25, 21.593], [6.33, 2.078, 21.592], [2.011, 2.078, 21.592], [7.407, 5.993, 22.561], [3.088, 5.993, 22.561], [2.003, 9.048, 22.563], [6.322, 9.048, 22.563], [0.922, 12.109, 22.576], [5.24, 12.109, 22.576], [8.484, 2.942, 22.563], [4.165, 2.942, 22.563], [2.011, 3.822, 23.554], [6.33, 3.822, 23.554], [5.251, 6.878, 23.543], [0.932, 6.878, 23.543], [4.168, 9.929, 23.557], [8.487, 9.929, 23.557], [3.086, 0.773, 23.567], [7.406, 0.773, 23.567]]}}, {"contact_face": "(101)", "contact_strains_percent": [2.4, -4.9], "area_angstrom2": 52.8, "formula": "As24In24Si40W20", "electron_barrier_eV": -0.81, "hole_barrier_eV": 1.06, "interface_energy_J_per_m2": 1.94, "k_mesh": [4, 4, 1], "largest_force_eV_per_angstrom": 0.052, "relaxation_settled": true, "thickest_mixed_layer_angstrom": 0.0, "contact_atoms": 60, "contact_atoms_over_3.6_angstrom_from_the_semiconductors": 44, "structure_from_the_learned_potential": {"lattice_angstrom": [[0.0, 6.108, 0.0], [-8.638, 0.0, 0.0], [3.256, 1.541, 41.264]], "species": ["Si", "Si", "Si", "Si", "Si", "Si", "Si", "Si", "W", "W", "W", "W", "Si", "Si", "Si", "Si", "In", "As", "In", "As", "In", "As", "As", "In", "As", "As", "In", "In", "In", "As", "In", "As", "In", "As", "In", "As", "In", "As", "In", "As", "In", "As", "In", "As", "In", "As", "In", "As", "In", "As", "In", "As", "In", "In", "As", "As", "In", "As", "As", "In", "As", "In", "As", "In", "Si", "Si", "Si", "Si", "W", "W", "W", "W", "Si", "Si", "Si", "Si", "Si", "Si", "Si", "Si", "W", "W", "W", "W", "Si", "Si", "Si", "Si", "Si", "Si", "Si", "Si", "W", "W", "W", "W", "Si", "Si", "Si", "Si", "Si", "Si", "Si", "Si", "W", "W", "W", "W"], "cartesian_positions_angstrom": [[-1.487, 3.958, -16.635], [-5.791, 2.431, -16.628], [-1.482, 0.926, -16.627], [-5.802, 5.511, -16.613], [-7.692, 3.954, -15.706], [-3.356, 5.485, -15.666], [-7.68, 0.944, -15.614], [-3.352, 2.443, -15.592], [-5.203, 3.974, -14.717], [-0.892, 5.498, -14.712], [-0.865, 2.454, -14.704], [-5.211, 0.924, -14.663], [-7.06, 5.389, -13.853], [-7.036, 2.52, -13.71], [-2.74, 0.867, -13.708], [-2.657, 3.993, -13.681], [-4.631, 5.301, -12.217], [-1.758, 2.234, -12.107], [-0.304, 5.943, -11.915], [-6.502, 1.237, -11.804], [-6.405, 3.009, -9.736], [-8.574, 4.566, -9.702], [-4.302, 4.6, -9.7], [-2.13, 3.151, -9.579], [-2.159, 1.484, -7.571], [-6.497, 1.533, -7.565], [-8.621, 6.095, -7.538], [-4.356, 0.028, -7.52], [-2.16, 3.054, -5.399], [-4.319, 4.581, -5.399], [-6.478, 3.054, -5.399], [0.0, 4.581, -5.399], [0.0, 0.0, -3.239], [-2.16, 1.527, -3.239], [-4.319, 0.0, -3.239], [-6.478, 1.527, -3.239], [-6.478, 3.054, -1.08], [0.0, 4.581, -1.08], [-2.16, 3.054, -1.08], [-4.319, 4.581, -1.08], [-4.319, 0.0, 1.08], [-6.478, 1.527, 1.08], [0.0, 0.0, 1.08], [-2.16, 1.527, 1.08], [-2.16, 3.054, 3.239], [-4.319, 4.581, 3.239], [-6.478, 3.054, 3.239], [0.0, 4.581, 3.239], [0.0, 0.0, 5.399], [-2.16, 1.527, 5.399], [-4.319, 0.0, 5.399], [-6.478, 1.527, 5.399], [-2.125, 3.089, 7.514], [-6.501, 3.044, 7.534], [-8.62, 4.593, 7.57], [-4.322, 4.539, 7.573], [-4.349, 0.111, 9.57], [-2.167, 1.549, 9.692], [-6.543, 1.52, 9.703], [-0.069, 6.062, 9.746], [-8.614, 4.289, 11.816], [-6.16, 2.903, 11.911], [-4.702, 5.313, 12.109], [-1.856, 2.252, 12.209], [-3.812, 0.957, 13.68], [-8.067, 5.599, 13.702], [-3.726, 3.93, 13.701], [-8.043, 2.353, 13.846], [-1.255, 3.995, 14.656], [-5.603, 5.522, 14.698], [-1.262, 0.939, 14.71], [-5.575, 2.46, 14.71], [-3.112, 5.511, 15.583], [-7.424, 4.013, 15.605], [-3.107, 2.449, 15.662], [-7.412, 0.915, 15.7], [-0.666, 2.476, 16.608], [-0.678, 5.503, 16.621], [-4.986, 3.998, 16.621], [-4.981, 0.92, 16.629], [-2.51, 3.986, 17.637], [-6.834, 5.51, 17.66], [-2.512, 0.93, 17.649], [-6.83, 2.463, 17.653], [-0.039, 3.983, 18.629], [-4.355, 5.511, 18.63], [-0.04, 0.933, 18.629], [-4.356, 2.459, 18.628], [-6.24, 3.986, 19.633], [-1.922, 5.512, 19.627], [-6.241, 0.933, 19.629], [-1.923, 2.459, 19.625], [-3.764, 3.986, 20.629], [-8.086, 5.513, 20.629], [-3.765, 0.932, 20.629], [-8.086, 2.458, 20.631], [-1.29, 3.982, 21.63], [-5.61, 5.514, 21.628], [-1.289, 0.93, 21.632], [-5.609, 2.456, 21.625], [-7.494, 3.984, 22.627], [-3.171, 5.515, 22.627], [-7.494, 0.931, 22.63], [-3.173, 2.456, 22.628], [-5.017, 3.983, 23.598], [-0.7, 5.509, 23.608], [-5.021, 0.935, 23.606], [-0.702, 2.457, 23.623]]}, "structure_relaxed_in_r2scan": {"lattice_angstrom": [[0.0, 6.108, 0.0], [-8.638, 0.0, 0.0], [3.191, 1.54, 41.267]], "species": ["Si", "Si", "Si", "Si", "Si", "Si", "Si", "Si", "W", "W", "W", "W", "Si", "Si", "Si", "Si", "In", "As", "In", "As", "In", "As", "As", "In", "As", "As", "In", "In", "In", "As", "In", "As", "In", "As", "In", "As", "In", "As", "In", "As", "In", "As", "In", "As", "In", "As", "In", "As", "In", "As", "In", "As", "In", "In", "As", "As", "In", "As", "As", "In", "As", "In", "As", "In", "Si", "Si", "Si", "Si", "W", "W", "W", "W", "Si", "Si", "Si", "Si", "Si", "Si", "Si", "Si", "W", "W", "W", "W", "Si", "Si", "Si", "Si", "Si", "Si", "Si", "Si", "W", "W", "W", "W", "Si", "Si", "Si", "Si", "Si", "Si", "Si", "Si", "W", "W", "W", "W"], "cartesian_positions_angstrom": [[-1.469, 3.948, -16.616], [-5.772, 2.416, -16.613], [-1.459, 0.931, -16.605], [-5.78, 5.501, -16.583], [-7.67, 3.943, -15.679], [-3.347, 5.477, -15.655], [-7.657, 0.928, -15.559], [-3.341, 2.425, -15.543], [-5.184, 3.951, -14.709], [-0.859, 5.488, -14.696], [-0.863, 2.452, -14.642], [-5.212, 0.92, -14.582], [-7.029, 5.328, -13.809], [-7.022, 2.539, -13.692], [-2.698, 0.825, -13.704], [-2.638, 4.008, -13.692], [-4.53, 5.344, -12.232], [-1.753, 2.196, -12.072], [-0.232, 6.014, -11.905], [-6.464, 1.238, -11.813], [-6.461, 3.015, -9.771], [-8.632, 4.561, -9.702], [-4.378, 4.629, -9.705], [-2.215, 3.17, -9.62], [-2.172, 1.509, -7.57], [-6.513, 1.549, -7.561], [-8.634, 6.098, -7.567], [-4.366, 0.046, -7.533], [-2.16, 3.054, -5.399], [-4.319, 4.581, -5.399], [-6.478, 3.054, -5.399], [0.0, 4.581, -5.399], [0.0, 0.0, -3.239], [-2.16, 1.527, -3.239], [-4.319, 0.0, -3.239], [-6.478, 1.527, -3.239], [-6.478, 3.054, -1.08], [0.0, 4.581, -1.08], [-2.16, 3.054, -1.08], [-4.319, 4.581, -1.08], [-4.319, 0.0, 1.08], [-6.478, 1.527, 1.08], [0.0, 0.0, 1.08], [-2.16, 1.527, 1.08], [-2.16, 3.054, 3.239], [-4.319, 4.581, 3.239], [-6.478, 3.054, 3.239], [0.0, 4.581, 3.239], [0.0, 0.0, 5.399], [-2.16, 1.527, 5.399], [-4.319, 0.0, 5.399], [-6.478, 1.527, 5.399], [-2.105, 3.102, 7.532], [-6.476, 3.045, 7.567], [-8.596, 4.605, 7.561], [-4.299, 4.564, 7.571], [-4.25, 0.121, 9.619], [-2.086, 1.579, 9.705], [-6.471, 1.511, 9.704], [-0.004, 6.071, 9.773], [-8.626, 4.3, 11.818], [-6.218, 2.968, 11.905], [-4.699, 5.258, 12.074], [-1.922, 2.298, 12.231], [-3.81, 0.966, 13.695], [-8.063, 5.605, 13.693], [-3.749, 3.889, 13.705], [-8.056, 2.286, 13.81], [-1.234, 3.984, 14.581], [-5.582, 5.517, 14.642], [-1.262, 0.909, 14.71], [-5.587, 2.446, 14.699], [-3.104, 5.49, 15.544], [-7.427, 3.994, 15.56], [-3.098, 2.435, 15.656], [-7.414, 0.902, 15.68], [-0.665, 2.459, 16.584], [-0.673, 5.482, 16.614], [-4.986, 3.997, 16.607], [-4.975, 0.906, 16.617], [-2.512, 3.976, 17.617], [-6.838, 5.49, 17.634], [-2.518, 0.91, 17.635], [-6.83, 2.455, 17.632], [-0.048, 3.972, 18.628], [-4.359, 5.503, 18.632], [-0.051, 0.922, 18.628], [-4.363, 2.449, 18.628], [-6.253, 3.977, 19.633], [-1.936, 5.502, 19.632], [-6.254, 0.922, 19.622], [-1.937, 2.444, 19.621], [-3.784, 3.975, 20.633], [-8.106, 5.503, 20.629], [-3.785, 0.922, 20.64], [-8.104, 2.449, 20.634], [-1.314, 3.974, 21.635], [-5.636, 5.506, 21.645], [-1.314, 0.919, 21.647], [-5.636, 2.448, 21.636], [-7.53, 3.977, 22.636], [-3.201, 5.504, 22.641], [-7.526, 0.923, 22.64], [-3.204, 2.445, 22.638], [-5.051, 3.964, 23.632], [-0.734, 5.491, 23.634], [-5.062, 0.929, 23.638], [-0.741, 2.451, 23.651]]}}, {"contact_face": "(112)", "contact_strains_percent": [1.2, -4.6], "area_angstrom2": 79.1, "formula": "As36In36Si46W24", "electron_barrier_eV": -0.57, "hole_barrier_eV": 0.82, "interface_energy_J_per_m2": 1.98, "rough_electron_barriers_at_the_semiconductors_upper_and_lower_faces_from_the_field_in_its_middle_eV": [-0.49, -0.65], "k_mesh": [4, 2, 1], "largest_force_eV_per_angstrom": 0.075, "relaxation_settled": true, "thickest_mixed_layer_angstrom": 0.0, "contact_atoms": 70, "contact_atoms_over_3.6_angstrom_from_the_semiconductors": 41, "structure_from_the_learned_potential": {"lattice_angstrom": [[0.0, 6.108, 0.0], [-12.957, 0.0, 0.0], [0.367, 2.269, 37.829]], "species": ["Si", "Si", "Si", "Si", "W", "W", "W", "W", "Si", "Si", "Si", "Si", "Si", "Si", "Si", "Si", "W", "W", "W", "W", "Si", "Si", "Si", "As", "As", "In", "In", "As", "In", "In", "As", "As", "In", "As", "In", "As", "As", "In", "In", "In", "As", "In", "As", "In", "As", "In", "As", "In", "As", "In", "As", "In", "As", "In", "As", "In", "As", "In", "As", "In", "As", "In", "As", "In", "As", "In", "As", "In", "As", "In", "As", "In", "As", "In", "As", "In", "As", "In", "As", "As", "In", "In", "As", "In", "In", "As", "As", "As", "In", "As", "In", "As", "In", "In", "As", "Si", "Si", "Si", "W", "W", "W", "W", "Si", "Si", "Si", "Si", "Si", "Si", "Si", "Si", "W", "W", "W", "W", "Si", "Si", "Si", "Si", "Si", "Si", "Si", "Si", "W", "W", "W", "W", "Si", "Si", "Si", "Si", "Si", "Si", "Si", "Si", "W", "W", "W", "W", "Si", "Si", "Si", "Si"], "cartesian_positions_angstrom": [[-12.226, 0.426, -16.571], [-5.768, 0.397, -16.591], [-2.537, 3.454, -16.546], [-8.984, 3.47, -16.596], [-8.195, 1.142, -16.072], [-4.965, 4.191, -15.988], [-11.422, 4.216, -15.975], [-1.705, 1.164, -15.88], [-10.522, 1.922, -15.26], [-0.887, 4.976, -15.223], [-7.352, 4.984, -15.231], [-4.148, 1.907, -15.149], [-6.637, 2.595, -14.85], [-9.741, 5.703, -14.738], [-0.011, 2.737, -14.562], [-3.38, 5.731, -14.57], [-12.084, 0.422, -14.047], [-8.93, 3.417, -14.032], [-5.801, 0.353, -14.014], [-2.548, 3.466, -13.96], [-4.961, 4.094, -13.392], [-11.156, 4.306, -13.339], [-1.312, 1.236, -13.267], [-6.644, 2.55, -12.468], [-10.284, 1.642, -12.422], [-8.174, 5.844, -12.273], [-0.719, 4.79, -12.205], [-2.793, 2.087, -11.724], [-4.497, 0.063, -11.591], [-10.704, 2.908, -9.999], [-8.676, 4.681, -9.849], [-12.847, 4.517, -9.7], [-6.533, 3.209, -9.651], [-4.272, 4.586, -9.532], [-2.033, 3.096, -9.396], [-10.767, 1.584, -7.656], [-6.546, 1.541, -7.607], [-8.694, 6.071, -7.585], [-12.866, 6.115, -7.548], [-4.396, 0.064, -7.457], [-2.149, 1.414, -7.452], [-10.797, 3.054, -5.399], [0.0, 4.581, -5.399], [-6.478, 3.054, -5.399], [-8.638, 4.581, -5.399], [-2.16, 3.054, -5.399], [-4.319, 4.581, -5.399], [-8.638, 0.0, -3.239], [-10.797, 1.527, -3.239], [-4.319, 0.0, -3.239], [-6.478, 1.527, -3.239], [0.0, 0.0, -3.239], [-2.16, 1.527, -3.239], [-6.478, 3.054, -1.08], [-8.638, 4.581, -1.08], [-2.16, 3.054, -1.08], [-4.319, 4.581, -1.08], [-10.797, 3.054, -1.08], [0.0, 4.581, -1.08], [-4.319, 0.0, 1.08], [-6.478, 1.527, 1.08], [0.0, 0.0, 1.08], [-2.16, 1.527, 1.08], [-8.638, 0.0, 1.08], [-10.797, 1.527, 1.08], [-2.16, 3.054, 3.239], [-4.319, 4.581, 3.239], [-10.797, 3.054, 3.239], [0.0, 4.581, 3.239], [-6.478, 3.054, 3.239], [-8.638, 4.581, 3.239], [0.0, 0.0, 5.399], [-2.16, 1.527, 5.399], [-8.638, 0.0, 5.399], [-10.797, 1.527, 5.399], [-4.319, 0.0, 5.399], [-6.478, 1.527, 5.399], [-6.48, 3.096, 7.486], [-4.298, 4.528, 7.5], [-8.663, 4.544, 7.514], [-10.825, 3.03, 7.568], [-2.128, 3.032, 7.58], [-12.947, 4.602, 7.666], [-4.499, 6.122, 9.536], [-8.544, 0.029, 9.565], [-6.511, 1.701, 9.68], [-2.261, 1.428, 9.707], [-10.747, 1.487, 9.741], [-0.042, 6.104, 9.878], [-5.309, 5.161, 11.926], [-9.948, 2.672, 11.981], [-7.791, 5.071, 11.977], [-2.768, 2.184, 12.196], [-5.808, 2.418, 12.22], [-12.866, 5.274, 12.526], [-12.21, 2.642, 13.356], [-2.266, 5.71, 13.384], [-8.781, 0.619, 13.392], [-7.963, 3.37, 13.963], [-4.56, 0.412, 13.997], [-11.21, 0.458, 14.101], [-1.373, 3.546, 14.146], [-10.267, 4.294, 14.558], [-3.784, 4.263, 14.693], [-6.86, 1.224, 14.663], [-0.614, 1.22, 14.729], [-6.271, 4.943, 15.075], [-3.027, 1.998, 15.284], [-12.703, 5.04, 15.371], [-9.549, 2.033, 15.347], [-8.661, 5.787, 15.929], [-11.911, 2.746, 16.024], [-2.179, 5.804, 16.034], [-5.407, 2.726, 16.017], [-7.83, 3.483, 16.553], [-4.611, 0.406, 16.583], [-11.092, 0.425, 16.626], [-1.376, 3.486, 16.667], [-10.272, 4.249, 17.255], [-7.046, 1.179, 17.251], [-3.802, 4.245, 17.306], [-0.561, 1.2, 17.33], [-6.229, 4.995, 17.904], [-2.981, 1.942, 17.972], [-12.708, 5.003, 17.984], [-9.468, 1.94, 17.927], [-11.879, 2.704, 18.619], [-8.64, 5.746, 18.556], [-5.403, 2.689, 18.572], [-2.159, 5.754, 18.633], [-7.846, 3.453, 19.214], [-4.6, 0.402, 19.245], [-1.366, 3.46, 19.306], [-11.084, 0.404, 19.261], [-3.777, 4.208, 19.93], [-0.542, 1.169, 19.958], [-10.263, 4.221, 19.891], [-7.02, 1.15, 19.876], [-9.444, 1.902, 20.521], [-6.205, 4.95, 20.476], [-2.961, 1.916, 20.614], [-12.679, 4.97, 20.61]]}, "structure_relaxed_in_r2scan": {"lattice_angstrom": [[0.0, 6.108, 0.0], [-12.957, 0.0, 0.0], [0.387, 2.249, 37.827]], "species": ["Si", "Si", "Si", "Si", "W", "W", "W", "W", "Si", "Si", "Si", "Si", "Si", "Si", "Si", "Si", "W", "W", "W", "W", "Si", "Si", "Si", "As", "As", "In", "In", "As", "In", "In", "As", "As", "In", "As", "In", "As", "As", "In", "In", "In", "As", "In", "As", "In", "As", "In", "As", "In", "As", "In", "As", "In", "As", "In", "As", "In", "As", "In", "As", "In", "As", "In", "As", "In", "As", "In", "As", "In", "As", "In", "As", "In", "As", "In", "As", "In", "As", "In", "As", "As", "In", "In", "As", "In", "In", "As", "As", "As", "In", "As", "In", "As", "In", "In", "As", "Si", "Si", "Si", "W", "W", "W", "W", "Si", "Si", "Si", "Si", "Si", "Si", "Si", "Si", "W", "W", "W", "W", "Si", "Si", "Si", "Si", "Si", "Si", "Si", "Si", "W", "W", "W", "W", "Si", "Si", "Si", "Si", "Si", "Si", "Si", "Si", "W", "W", "W", "W", "Si", "Si", "Si", "Si"], "cartesian_positions_angstrom": [[-12.237, 0.42, -16.558], [-5.76, 0.397, -16.587], [-2.544, 3.46, -16.546], [-8.992, 3.472, -16.607], [-8.187, 1.141, -16.065], [-4.954, 4.195, -15.967], [-11.428, 4.2, -15.938], [-1.714, 1.162, -15.849], [-10.532, 1.902, -15.255], [-0.884, 4.968, -15.202], [-7.369, 4.995, -15.237], [-4.153, 1.91, -15.122], [-6.621, 2.602, -14.851], [-9.752, 5.686, -14.722], [-0.03, 2.712, -14.49], [-3.375, 5.737, -14.54], [-12.11, 0.4, -14.037], [-8.929, 3.404, -14.06], [-5.837, 0.346, -14.0], [-2.56, 3.464, -13.967], [-4.968, 4.108, -13.399], [-11.171, 4.244, -13.358], [-1.401, 1.141, -13.296], [-6.68, 2.549, -12.459], [-10.362, 1.66, -12.419], [-8.131, 5.819, -12.266], [-0.733, 4.801, -12.226], [-2.772, 2.158, -11.731], [-4.441, 0.109, -11.628], [-10.718, 2.909, -10.019], [-8.676, 4.693, -9.84], [-12.852, 4.54, -9.729], [-6.5, 3.234, -9.711], [-4.238, 4.609, -9.571], [-2.017, 3.097, -9.378], [-10.764, 1.597, -7.65], [-6.536, 1.57, -7.62], [-8.677, 6.088, -7.59], [-12.862, 6.11, -7.568], [-4.403, 0.054, -7.486], [-2.15, 1.408, -7.436], [-10.797, 3.054, -5.399], [0.0, 4.581, -5.399], [-6.478, 3.054, -5.399], [-8.638, 4.581, -5.399], [-2.16, 3.054, -5.399], [-4.319, 4.581, -5.399], [-8.638, 0.0, -3.239], [-10.797, 1.527, -3.239], [-4.319, 0.0, -3.239], [-6.478, 1.527, -3.239], [0.0, 0.0, -3.239], [-2.16, 1.527, -3.239], [-6.478, 3.054, -1.08], [-8.638, 4.581, -1.08], [-2.16, 3.054, -1.08], [-4.319, 4.581, -1.08], [-10.797, 3.054, -1.08], [0.0, 4.581, -1.08], [-4.319, 0.0, 1.08], [-6.478, 1.527, 1.08], [0.0, 0.0, 1.08], [-2.16, 1.527, 1.08], [-8.638, 0.0, 1.08], [-10.797, 1.527, 1.08], [-2.16, 3.054, 3.239], [-4.319, 4.581, 3.239], [-10.797, 3.054, 3.239], [0.0, 4.581, 3.239], [-6.478, 3.054, 3.239], [-8.638, 4.581, 3.239], [0.0, 0.0, 5.399], [-2.16, 1.527, 5.399], [-8.638, 0.0, 5.399], [-10.797, 1.527, 5.399], [-4.319, 0.0, 5.399], [-6.478, 1.527, 5.399], [-6.473, 3.098, 7.499], [-4.297, 4.542, 7.499], [-8.652, 4.556, 7.508], [-10.812, 3.037, 7.58], [-2.124, 3.038, 7.597], [-12.94, 4.608, 7.652], [-4.49, 6.173, 9.529], [-8.522, 0.032, 9.589], [-6.514, 1.731, 9.696], [-2.241, 1.443, 9.713], [-10.735, 1.493, 9.743], [-0.028, 6.097, 9.898], [-5.254, 5.184, 11.914], [-9.918, 2.603, 12.006], [-7.734, 5.045, 11.94], [-2.773, 2.237, 12.194], [-5.751, 2.47, 12.236], [-12.911, 5.347, 12.546], [-12.165, 2.689, 13.406], [-2.269, 5.749, 13.381], [-8.828, 0.526, 13.39], [-7.966, 3.391, 13.96], [-4.572, 0.43, 14.022], [-11.202, 0.469, 14.129], [-1.381, 3.57, 14.15], [-10.292, 4.288, 14.515], [-3.798, 4.292, 14.705], [-6.914, 1.233, 14.639], [-0.63, 1.231, 14.656], [-6.279, 4.941, 15.064], [-3.049, 2.0, 15.242], [-12.714, 5.044, 15.364], [-9.554, 2.022, 15.33], [-8.67, 5.771, 15.917], [-11.915, 2.745, 16.009], [-2.192, 5.81, 16.004], [-5.421, 2.726, 16.015], [-7.844, 3.466, 16.553], [-4.629, 0.403, 16.577], [-11.09, 0.417, 16.634], [-1.391, 3.479, 16.656], [-10.279, 4.233, 17.245], [-7.052, 1.168, 17.228], [-3.801, 4.24, 17.301], [-0.565, 1.188, 17.305], [-6.227, 4.99, 17.91], [-2.975, 1.938, 17.979], [-12.704, 4.996, 17.998], [-9.472, 1.934, 17.942], [-11.88, 2.694, 18.616], [-8.631, 5.74, 18.552], [-5.4, 2.673, 18.558], [-2.155, 5.75, 18.628], [-7.833, 3.444, 19.224], [-4.594, 0.388, 19.252], [-1.361, 3.44, 19.296], [-11.075, 0.387, 19.272], [-3.759, 4.192, 19.928], [-0.53, 1.146, 19.952], [-10.253, 4.197, 19.899], [-7.011, 1.136, 19.876], [-9.44, 1.887, 20.533], [-6.184, 4.937, 20.491], [-2.943, 1.907, 20.626], [-12.673, 4.951, 20.627]]}}], "notes_on_the_results": {"notes": ["at electron barriers under 0.11 eV the Fermi level is inside r²SCAN's own conduction band, whose electrons may hold the barrier up"]}, "run_times": ["structure search with the learned potential PET-MAD, 8 runs (108 to 224 atoms): 666 to 1,328 s each on 16 vCPUs (AMD EPYC).", "r²SCAN relaxation in our DFT code, 3 runs (108 to 174 atoms): 100 to 308 s each on 16 vCPUs (AMD EPYC).", "r²SCAN single point in our DFT code (174 atoms): 1,052 s on 16 vCPUs (AMD EPYC).", "r²SCAN relaxation in our DFT code (224 atoms): 129 s on 60 vCPUs (AMD EPYC).", "r²SCAN single point in our DFT code (224 atoms): 120 s on 60 vCPUs (AMD EPYC).", "r²SCAN single point in our DFT code, 2 runs (108 to 142 atoms): 128 to 130 s each on 16 vCPUs (AMD EPYC, Intel Xeon)."]}